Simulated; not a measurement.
{"formula": "C11H20N2O", "space_group": "P2_1", "property": "band gap", "method": {"name": "HSE06, without phonons or spin–orbit coupling, but for the values that name the coupling", "program": "dft", "known_error": "In our tests on crystals of molecules or rare-gas atoms, HSE06's gap was 2 to 4.6 eV narrower than our G₀W₀'s and 3.8 narrower than one measured band gap, though 0.3 above one edge of absorption."}, "notes": ["Coordinates of k are in the reciprocal axes of the conventional cell."], "values": {"band_gap_eV": 5.99, "gap_type": "direct", "valence_top_at": "zone-boundary point k = (0, 0, 0.5)", "conduction_bottom_at": "zone-boundary point k = (0, 0, 0.5)", "least_direct_gap_eV": 5.99, "band_gap_with_spin_orbit_eV": 5.98}, "structure": {"cell": {"a": 6.067, "b": 8.733, "c": 9.664, "beta": 92.3}, "sites": [["C", "2a", 0.0172, 0, 0.3511], ["C", "2a", 0.0385, 0.3341, 0.6822], ["C", "2a", 0.0733, 0.2178, 0.0935], ["C", "2a", 0.0723, 0.4623, 0.2132], ["C", "2a", 0.1423, 0.7556, 0.6966], ["C", "2a", 0.2414, 0.2827, 0.6063], ["C", "2a", 0.313, 0.2378, 0.0562], ["C", "2a", 0.3118, 0.491, 0.1801], ["C", "2a", 0.3659, 0.5568, 0.6016], ["C", "2a", 0.3747, 0.407, 0.049], ["C", "2a", 0.4329, 0.3927, 0.635], ["H", "2a", 0.0402, 0.014, 0.8661], ["H", "2a", 0.0357, 0.7655, 0.9901], ["H", "2a", 0.03, 0.0975, 0.1033], ["H", "2a", 0.0327, 0.5134, 0.3117], ["H", "2a", 0.0652, 0.0088, 0.4617], ["H", "2a", 0.0686, 0.321, 0.7942], ["H", "2a", 0.1047, 0.7638, 0.3475], ["H", "2a", 0.1573, 0.0393, 0.294], ["H", "2a", 0.202, 0.2824, 0.4944], ["H", "2a", 0.2875, 0.1654, 0.635], ["H", "2a", 0.2902, 0.4593, 0.9583], ["H", "2a", 0.3284, 0.5678, 0.4895], ["H", "2a", 0.3386, 0.1818, 0.9568], ["H", "2a", 0.3371, 0.6146, 0.169], ["H", "2a", 0.4196, 0.1799, 0.1342], ["H", "2a", 0.4185, 0.4522, 0.267], ["H", "2a", 0.4289, 0.8622, 0.4284], ["H", "2a", 0.4882, 0.3856, 0.7445], ["H", "2a", 0.4482, 0.9187, 0.9663], ["H", "2a", 0.4982, 0.6375, 0.627], ["O", "2a", 0.2601, 0.8516, 0.6424], ["N", "2a", 0.0298, 0.2983, 0.2221], ["N", "2a", 0.1734, 0.6003, 0.6791]], "relaxed_in": "r²SCAN+rVV10", "starting_structure": "a measured one from the Crystallography Open Database"}, "ground_state": {"method": "r²SCAN+rVV10", "program": "dft", "energy_above_hull_meV_per_atom": 94, "band_gap_eV": 4.91, "magnetic_order": "none"}, "notes_on_the_results": {"notes": ["The gap with spin–orbit coupling is HSE06's, less the 0.01 eV that the coupling takes from the gap in r²SCAN on this structure.", "The remaining notes are on the crystal's structure and ground state.", "Its volume ends 7% smaller than in the measured structure from which it began. The calculation leaves out thermal and zero-point expansion."]}, "run_times": {"this_property": ["HSE06 single point with band energies (68 atoms, 12 k-points, bands at 7 k-points): 44 s on 16 vCPUs (AMD EPYC).", "r²SCAN single point, 2 runs (68 atoms): 7 s (24 k-points) and 21 s (72 k-points) on 16 vCPUs (AMD EPYC).", "r²SCAN single point with band energies, 2 runs (68 atoms, 24 k-points): 12 s (bands at 27 k-points) and 21 s (bands at 57 k-points) on 16 vCPUs (AMD EPYC).", "r²SCAN+SOC single point with band energies (68 atoms, 24 k-points, with a search for the band edges over many further k-points): 1.9 min on 16 vCPUs (AMD EPYC).", "Together these used 59 vCPU-minutes.", "Of these, the runs added for a study of the band edges with spin–orbit coupling (methods run: r²SCAN, r²SCAN+SOC) used 47 vCPU-minutes.", "A calculation may also rest on runs that weren't added for it."]}}